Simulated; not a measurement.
{"formula": "Sr2PdAlO6", "space_group": "R-3m", "property": "plasma frequency and Fermi velocity", "method": {"name": "r²SCAN", "program": "The DFT code and BoltzTraP2 26.3.1", "known_error": "In our tests on 28 metals, its plasma frequencies missed the measured ones by 13% in the median and were mostly too high, most of all in the magnets Fe and FeSn, at 1.7 and 2.6 times the measured."}, "notes": ["BoltzTraP2 interpolated the bands from 1794 irreducible k-points. The sums over the Fermi surface are at 300 K, without spin–orbit coupling. The plasma frequency is Drude's, unscreened. All electrons are taken to have one mean free path λ, which isn't calculated. Correlations that make electrons heavier are left out.", "These are the figures of the magnetic order that is given, and can change much with that order.", "The remaining notes are on the crystal's structure and ground state.", "Without a U, r²SCAN can turn an insulating oxide or halide with moments into a metal.", "r²SCAN can give a metal moments that are too large, or that the real one lacks, and can choose the wrong order."], "caution": "Some of these results are doubtful; see the notes after them.", "values": {"plasma_frequency_eV": 1.22, "rms_fermi_velocity_1e5_m_per_s": 1.84, "resistivity_times_mean_free_path_1e-16_ohm_m2": 62.2, "lowest_plasma_frequency_eV": 0.11, "highest_plasma_frequency_eV": 1.49, "resistivity_times_mean_free_path_along_best_axis_1e-16_ohm_m2": 41.6, "resistivity_times_mean_free_path_along_worst_axis_1e-16_ohm_m2": null, "spin_polarisation_of_current_percent": -100}, "structure": {"cell": {"a": 5.512, "c": 27.669}, "sites": [["Sr", "6c", 0, 0, 0.1262], ["Sr", "6c", 0, 0, 0.2847], ["Pd", "6c", 0, 0, 0.4097], ["Al", "3a", 0, 0, 0], ["Al", "3b", 0, 0, 0.5], ["O", "18h", 0.1555, 0.8445, 0.457], ["O", "18h", 0.1599, 0.8401, 0.0387]], "relaxed_in": "r²SCAN", "starting_structure": "a calculated one from the Alexandria database"}, "ground_state": {"method": "r²SCAN", "program": "dft", "energy_above_hull_meV_per_atom": 73, "magnetic_order": "ferromagnetic", "kind_of_order_is_decided_in_this_method": false}, "notes_on_the_results": {"notes": ["The plasma frequency is 1.49 eV in the ab plane and 0.11 along c, with a root mean square of 1.22.", "The resistivity times λ is 41.6 × 10⁻¹⁶ Ω m² in the ab plane and 6000 along c, with a harmonic mean of 62.2. A product of over 999 isn't given as a value, since it is only rough, and the k-mesh's noise can make it far too low.", "The mean plasma frequency is 0.00 eV for the majority spin and 1.22 eV for the minority spin, which add in squares. In these sums the two spins have 0.00 and 0.20 states per eV and atom. With one relaxation time, the current's spin polarisation is 100%, in favour of the minority spin.", "A plasma frequency under 0.2 eV may be mostly the k-mesh's noise.", "In this method it has few carriers, whose number rests on a slight overlap of the bands, so these figures are only rough.", "The remaining notes are on the crystal's structure and ground state.", "The magnetic order is undecided, since the lowest states are too close to rank with confidence.", "The Pd ions lie on a symmetry axis and, by a rough count from the net moment, may have their d level partly filled. Uniform strains that split it led to no clearly lower state, but no run started from a Jahn–Teller distortion that alternates from ion to ion. So r²SCAN could have missed a gap that needs such a distortion, or an order of the orbitals or charges."]}, "run_times": {"this_property": ["r²SCAN single point with band energies, 12 runs (20 atoms, 392 k-points, spin-polarised): from 16 s (bands at 42 k-points) to 80 s (bands at 598 k-points) on 16 vCPUs, summing to 9.6 min.", "BoltzTraP2, band interpolation and Boltzmann transport, 5 runs (20 atoms, 10 bands): from 3 s (42 irreducible k-points) to 20 s (1,794 irreducible k-points) on 4 vCPUs (AMD EPYC), summing to 36 s.", "Together these used 2.6 vCPU-hours."]}}